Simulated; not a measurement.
{"series": "Co adatoms at a close-packed step of metals' fcc (100) faces", "what_changes": "the substrate's metal", "about": "These values are gathered from the members' own records, and the series may have further members that aren't given here. A pair of members is compared in the methods that have both. The methods disagree on it if two put it in opposite orders, each by more than any stated margin, and it's otherwise too close to tell if one is within that margin. Signs are counted likewise. A percentage is null where the mean size is within the margin. Agreement between methods doesn't show that they're right.", "quantities": [{"quantity": "barrier for hopping along the step's foot, in eV", "methods_and_checks": ["Plane-wave PAW in the DFT code. Sites and paths were searched on a learned potential that was corrected to each member's first method, and were converged in every semilocal one, while any hybrid's values are single points. The steps lie only four to six rows apart, and wider terraces weren't tried. That, the slab's thinness and its k-mesh can each move a small value by a large part of itself. A barrier for hopping is the highest saddle on the lowest route that was found from the adatom's lowest site to a copy of it, less that site's energy. Against 5 measured barriers along steps, r²SCAN+rVV10's median error is 35% (0.27 eV), and against 10 measured Ehrlich–Schwoebel barriers it is 0.15 eV (120% of their mean size), with 0.68 eV the worst. PBEsol's are 39% and 136%, and RPBE's 30% and 98%. Always guessing the median measured value would err by 18% and 0.05 eV (44%), so both miss our marks. It was noticed afterwards that one measured descent probably counts from a trap at the step's brink. Counted so, r²SCAN+rVV10's median error falls to 0.10 eV (85%), which still misses. Real steps have kinks, at which descent can be easier."], "members": [{"member": "fcc Co(100)", "RPBE": 0.347, "r²SCAN+rVV10": 0.347}, {"member": "Ni(100)", "RPBE": 0.443, "r²SCAN+rVV10": 0.493}, {"member": "Cu(100)", "r²SCAN+rVV10": 0.385, "PBEsol": 0.45, "RPBE": 0.349}, {"member": "Rh(100)", "note": "Its own record lists a doubt.", "PBEsol": 0.779, "r²SCAN+rVV10": 0.603, "RPBE": 0.653}, {"member": "Pd(100)", "note": "Its own record lists a doubt.", "PBEsol": 0.738, "r²SCAN+rVV10": 0.61, "RPBE": 0.616}, {"member": "Ag(100)", "r²SCAN+rVV10": 0.432, "PBEsol": 0.503, "RPBE": 0.368}, {"member": "Ir(100)", "r²SCAN+rVV10": 0.748, "PBEsol": 0.917, "RPBE": 0.767}, {"member": "Pt(100)", "note": "Its own record lists a doubt.", "r²SCAN+rVV10": 0.692, "PBEsol": 0.841, "RPBE": 0.695}, {"member": "Au(100)", "r²SCAN+rVV10": 0.579, "PBEsol": 0.675, "RPBE": 0.521}], "agreement": {"margin": 0.02, "r²SCAN+rVV10 against RPBE": {"on_each_member's_sign": {"agree": 9, "disagree": 0}, "on_each_pair's_order": {"agree": 33, "disagree": 0, "too_close_to_tell": 3}, "mean_difference": 0.0144, "mean_absolute_difference_as_percent_of_the_mean_size": 6.0, "mean_absolute_difference_in_changes_between_members_as_percent_of_their_mean_size": 24.2}, "PBEsol against RPBE": {"on_each_member's_sign": {"agree": 7, "disagree": 0}, "on_each_pair's_order": {"agree": 20, "disagree": 0, "too_close_to_tell": 1}, "mean_difference": 0.133, "mean_absolute_difference_as_percent_of_the_mean_size": 23.5, "mean_absolute_difference_in_changes_between_members_as_percent_of_their_mean_size": 11.5}}}, {"quantity": "Ehrlich–Schwoebel barrier, by a hop, in eV", "methods_and_checks": ["Plane-wave PAW in the DFT code. Sites and paths were searched on a learned potential that was corrected to each member's first method, and were converged in every semilocal one, while any hybrid's values are single points. The steps lie only four to six rows apart, and wider terraces weren't tried. That, the slab's thinness and its k-mesh can each move a small value by a large part of itself. An Ehrlich–Schwoebel barrier is the descent's saddle less that of the terrace's hop. Against 5 measured barriers along steps, r²SCAN+rVV10's median error is 35% (0.27 eV), and against 10 measured Ehrlich–Schwoebel barriers it is 0.15 eV (120% of their mean size), with 0.68 eV the worst. PBEsol's are 39% and 136%, and RPBE's 30% and 98%. Always guessing the median measured value would err by 18% and 0.05 eV (44%), so both miss our marks. It was noticed afterwards that one measured descent probably counts from a trap at the step's brink. Counted so, r²SCAN+rVV10's median error falls to 0.10 eV (85%), which still misses. Real steps have kinks, at which descent can be easier."], "members": [{"member": "fcc Co(100)", "RPBE": 0.412, "r²SCAN+rVV10": 0.289}, {"member": "Ni(100)", "RPBE": 0.282, "r²SCAN+rVV10": 0.608}, {"member": "Cu(100)", "r²SCAN+rVV10": 0.454, "PBEsol": 0.479, "RPBE": 0.331}, {"member": "Rh(100)", "note": "Its own record lists a doubt.", "PBEsol": 0.445, "r²SCAN+rVV10": 0.443, "RPBE": 0.322}, {"member": "Pd(100)", "note": "Its own record lists a doubt.", "PBEsol": 0.27, "r²SCAN+rVV10": 0.383, "RPBE": 0.252}, {"member": "Ag(100)", "r²SCAN+rVV10": 0.305, "PBEsol": 0.297, "RPBE": 0.157}, {"member": "Ir(100)", "r²SCAN+rVV10": 0.314, "PBEsol": 0.337, "RPBE": 0.237}, {"member": "Pt(100)", "note": "Its own record lists a doubt.", "r²SCAN+rVV10": 0.223, "PBEsol": 0.122, "RPBE": 0.098}, {"member": "Au(100)", "r²SCAN+rVV10": 0.207, "PBEsol": 0.202, "RPBE": 0.105}], "agreement": {"margin": 0.02, "r²SCAN+rVV10 against RPBE": {"on_each_member's_sign": {"agree": 9, "disagree": 0}, "on_each_pair's_order": {"agree": 24, "disagree": 7, "too_close_to_tell": 5}, "mean_difference": 0.114, "mean_absolute_difference_as_percent_of_the_mean_size": 58.1, "mean_absolute_difference_in_changes_between_members_as_percent_of_their_mean_size": 89.7}, "PBEsol against RPBE": {"on_each_member's_sign": {"agree": 7, "disagree": 0}, "on_each_pair's_order": {"agree": 17, "disagree": 1, "too_close_to_tell": 3}, "mean_difference": 0.0929, "mean_absolute_difference_as_percent_of_the_mean_size": 43.3, "mean_absolute_difference_in_changes_between_members_as_percent_of_their_mean_size": 52.8}}}, {"quantity": "Ehrlich–Schwoebel barrier, by exchange, in eV", "methods_and_checks": ["Plane-wave PAW in the DFT code. Sites and paths were searched on a learned potential that was corrected to each member's first method, and were converged in every semilocal one, while any hybrid's values are single points. The steps lie only four to six rows apart, and wider terraces weren't tried. That, the slab's thinness and its k-mesh can each move a small value by a large part of itself. An Ehrlich–Schwoebel barrier is the descent's saddle less that of the terrace's hop. Against 5 measured barriers along steps, r²SCAN+rVV10's median error is 35% (0.27 eV), and against 10 measured Ehrlich–Schwoebel barriers it is 0.15 eV (120% of their mean size), with 0.68 eV the worst. PBEsol's are 39% and 136%, and RPBE's 30% and 98%. Always guessing the median measured value would err by 18% and 0.05 eV (44%), so both miss our marks. It was noticed afterwards that one measured descent probably counts from a trap at the step's brink. Counted so, r²SCAN+rVV10's median error falls to 0.10 eV (85%), which still misses. Real steps have kinks, at which descent can be easier."], "members": [{"member": "fcc Co(100)", "RPBE": 0.126, "r²SCAN+rVV10": 0.123}, {"member": "Ni(100)", "RPBE": 0.003, "r²SCAN+rVV10": 0.283}, {"member": "Cu(100)", "r²SCAN+rVV10": 0.037, "PBEsol": -0.195, "RPBE": -0.057}, {"member": "Rh(100)", "note": "Its own record lists a doubt.", "PBEsol": 0.185, "r²SCAN+rVV10": 0.305, "RPBE": 0.18}, {"member": "Pd(100)", "note": "Its own record lists a doubt.", "PBEsol": -0.598, "r²SCAN+rVV10": -0.293, "RPBE": -0.49}, {"member": "Ag(100)", "r²SCAN+rVV10": -0.274, "PBEsol": -0.415, "RPBE": -0.323}, {"member": "Ir(100)", "r²SCAN+rVV10": 0.819, "PBEsol": 0.659, "RPBE": 0.626}, {"member": "Pt(100)", "note": "Its own record lists a doubt.", "r²SCAN+rVV10": -0.031, "PBEsol": -0.22, "RPBE": -0.222}, {"member": "Au(100)", "r²SCAN+rVV10": -0.583, "PBEsol": -0.757, "RPBE": -0.687}], "agreement": {"margin": 0.02, "r²SCAN+rVV10 against RPBE": {"on_each_member's_sign": {"agree": 7, "disagree": 1, "too_close_to_tell": 1}, "on_each_pair's_order": {"agree": 34, "disagree": 1, "too_close_to_tell": 1}, "mean_difference": 0.137, "mean_absolute_difference_as_percent_of_the_mean_size": 45.5, "mean_absolute_difference_in_changes_between_members_as_percent_of_their_mean_size": 22.2}, "PBEsol against RPBE": {"on_each_member's_sign": {"agree": 7, "disagree": 0}, "on_each_pair's_order": {"agree": 21, "disagree": 0}, "mean_difference": -0.0526, "mean_absolute_difference_as_percent_of_the_mean_size": 17.3, "mean_absolute_difference_in_changes_between_members_as_percent_of_their_mean_size": 15.0}}}, {"quantity": "energy at the step's foot, from the terrace, in eV", "methods_and_checks": ["Plane-wave PAW in the DFT code. Sites and paths were searched on a learned potential that was corrected to each member's first method, and were converged in every semilocal one, while any hybrid's values are single points. The steps lie only four to six rows apart, and wider terraces weren't tried. That, the slab's thinness and its k-mesh can each move a small value by a large part of itself. It is negative where the step's foot binds the adatom more strongly than the terrace does. It wasn't checked against measurements."], "members": [{"member": "fcc Co(100)", "RPBE": -0.285, "r²SCAN+rVV10": -0.616}, {"member": "Ni(100)", "RPBE": -0.337, "r²SCAN+rVV10": -0.332}, {"member": "Cu(100)", "r²SCAN+rVV10": -0.521, "PBEsol": -0.525, "RPBE": -0.41}, {"member": "Rh(100)", "note": "Its own record lists a doubt.", "PBEsol": -0.375, "RPBE": -0.281}, {"member": "Pd(100)", "note": "Its own record lists a doubt.", "PBEsol": -0.392, "r²SCAN+rVV10": -0.342, "RPBE": -0.296}, {"member": "Ag(100)", "r²SCAN+rVV10": -0.378, "PBEsol": -0.377, "RPBE": -0.27}, {"member": "Ir(100)", "r²SCAN+rVV10": -0.246, "PBEsol": -0.306, "RPBE": -0.199}, {"member": "Pt(100)", "note": "Its own record lists a doubt.", "r²SCAN+rVV10": -0.166, "PBEsol": -0.189, "RPBE": -0.131}, {"member": "Au(100)", "r²SCAN+rVV10": -0.218, "PBEsol": -0.186, "RPBE": -0.134}]}, {"quantity": "adsorption energy at the step's foot, in eV", "methods_and_checks": ["Plane-wave PAW in the DFT code. Sites and paths were searched on a learned potential that was corrected to each member's first method, and were converged in every semilocal one, while any hybrid's values are single points. The steps lie only four to six rows apart, and wider terraces weren't tried. That, the slab's thinness and its k-mesh can each move a small value by a large part of itself. An adsorption energy is from the clean slab and the free atom, and is negative where the atom binds. Against 26 measured adsorption energies of metal atoms, nearly all on metals, r²SCAN+rVV10's median error is 26% (0.53 eV; always guessing the measured median gives 15%), and it binds too strongly in 21. That misses our mark of 10%."], "members": [{"member": "fcc Co(100)", "RPBE": -4.015, "r²SCAN+rVV10": -4.561}, {"member": "Ni(100)", "RPBE": -3.907, "r²SCAN+rVV10": -4.545}, {"member": "Cu(100)", "r²SCAN+rVV10": -3.929, "PBEsol": -4.226, "RPBE": -3.034}, {"member": "Rh(100)", "note": "Its own record lists a doubt.", "PBEsol": -5.481, "r²SCAN+rVV10": -4.849, "RPBE": -4.106}, {"member": "Pd(100)", "note": "Its own record lists a doubt.", "PBEsol": -5.116, "r²SCAN+rVV10": -4.668, "RPBE": -3.839}, {"member": "Ag(100)", "r²SCAN+rVV10": -3.285, "PBEsol": -3.515, "RPBE": -2.378}, {"member": "Ir(100)", "r²SCAN+rVV10": -5.344, "PBEsol": -5.906, "RPBE": -4.519}, {"member": "Pt(100)", "note": "Its own record lists a doubt.", "r²SCAN+rVV10": -5.138, "PBEsol": -5.501, "RPBE": -4.213}, {"member": "Au(100)", "r²SCAN+rVV10": -3.922, "PBEsol": -4.166, "RPBE": -2.998}], "agreement": {"margin": 0.02, "all methods": {"on_each_member's_sign": {"agree": 9, "disagree": 0}, "on_each_pair's_order": {"agree": 31, "disagree": 2, "too_close_to_tell": 3}}, "r²SCAN+rVV10 against RPBE": {"on_each_member's_sign": {"agree": 9, "disagree": 0}, "on_each_pair's_order": {"agree": 32, "disagree": 2, "too_close_to_tell": 2}, "mean_difference": -0.804, "mean_absolute_difference_as_percent_of_the_mean_size": 21.9, "mean_absolute_difference_in_changes_between_members_as_percent_of_their_mean_size": 19.1}, "PBEsol against RPBE": {"on_each_member's_sign": {"agree": 7, "disagree": 0}, "on_each_pair's_order": {"agree": 20, "disagree": 0, "too_close_to_tell": 1}, "mean_difference": -1.26, "mean_absolute_difference_as_percent_of_the_mean_size": 35.2, "mean_absolute_difference_in_changes_between_members_as_percent_of_their_mean_size": 12.7}}}]}